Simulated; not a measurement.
{"formula": "SnO2", "space_group": "Pbcn", "property": "band gap under pressure", "method": {"name": "r²SCAN, from cells of slightly less and more volume with the shape and atoms relaxed, at 0 K", "program": "dft", "known_error": "In our tests of r²SCAN on nine mostly stiff crystals without moments, the gap's dE/d ln V was on average 1.0 eV from the measured one and its dE/dP 7 meV per GPa, though a soft crystal's error per GPa can be many times that."}, "notes": ["The slopes leave out spin–orbit coupling, which can change them.", "The remaining notes are on the crystal's structure and ground state.", "The gap of an oxide of Zn, Cd, In or tetravalent Sn in r²SCAN is often half the real one."], "structure": {"cell": {"a": 4.731, "b": 5.744, "c": 5.239}, "sites": [["Sn", "4c", 0, 0.165, 0.25], ["O", "8d", 0.2298, 0.1077, 0.5789]], "relaxed_in": "r²SCAN", "starting_structure": "a calculated one from the Open Quantum Materials Database"}, "values": {"gap_slope_with_pressure_meV_per_GPa": 57.7, "gap_slope_with_log_volume_eV": -11.5, "least_direct_gap_slope_with_log_volume_eV": -10.8, "hydrostatic_bulk_modulus_GPa": 200}, "measured": ["Measured: bulk modulus 208 GPa (powder, X-ray diffraction in a diamond anvil cell).", "Measured: bulk modulus 199 GPa (powder, X-ray diffraction in a diamond anvil cell)."], "ground_state": {"method": "r²SCAN", "program": "dft", "energy_above_hull_meV_per_atom": 17, "band_gap_eV": 2.07, "band_gap_with_spin_orbit_eV": 2.08, "magnetic_order": "none"}, "notes_on_the_results": {"notes": ["With 2% less and more volume (steps of 0.02 in ln V), and the shape and atoms relaxed, the pressure changes by +4.17 and −3.83 GPa, which is a bulk modulus of 200 GPa. Each 1% of volume changes a by 0.33%, b by 0.37% and c by 0.30%.", "The r²SCAN gap changes by +232 meV when squeezed and by −229 meV when stretched, so dE/d ln V is −11.53 eV and dE/dP is 57.7 meV per GPa.", "The least direct gap changes by +217 meV when squeezed and by −216 meV when stretched, so its dE/d ln V is −10.81 eV and its dE/dP is 54.1 meV per GPa.", "The remaining notes are on the crystal's structure and ground state.", "The crystal lies 17 meV per atom above another structure of this formula, one from the Materials Project in space group P4_2/mnm."]}, "run_times": {"this_property": ["r²SCAN relaxation in a fixed cell, 6 runs (12 atoms, 256 k-points): from 14 s (2 steps) to 35 s (5 steps) on 16 vCPUs (AMD EPYC), summing to 2.3 min.", "r²SCAN single point with band energies, 3 runs (12 atoms, 72 k-points): from 6 s (bands at 36 k-points) to 7 s (bands at 56 k-points) on 4 vCPUs (AMD EPYC), summing to 19 s.", "Together these used 38 vCPU-minutes."]}}